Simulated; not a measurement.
{"formula": "Sr2Ir3CuSn4", "space_group": "P-4m2", "property": "orbital make-up of the electronic states", "method": {"name": "r²SCAN, with Löwdin's projections of the states", "program": "our DFT code", "known_error": "In our tests on 61 crystals, our DFT code and VASP agreed within 0.05 eV on a centre and 1 point on a share nine times in ten, but another choice of orbitals often changes a share by 10 to 60% of itself, and typically moves a centre by 0.1 eV, or by 0.3 for an early metal's d and 0.7 for a metal's p."}, "notes": ["Our DFT code projects the states on free atoms' orbitals, made orthogonal by Löwdin's method, and our own script averages over energy, so counts and shares are approximate.", "A shell's centre is the mean energy of the middle 80% of its filled states, over all its element's atoms, and its marks are the means around their 10% and 90% points. Its count includes its share of the bonds, so a formally empty shell has one too.", "Energies are from the Fermi level, and states are counted down to −12 eV, or −17 for Sn 5s and Sn 5p. A shell may have gaps between its marks, so its centre is a mean and needn't be a level. Weight in a distant band can pull a mark far out, and the centre too.", "Densities of states are of both spins, and are converged to about 5%, except beside narrow peaks and in dips. Those at the Fermi level are averaged over about 0.1 eV, so beside a steep edge they take in its tail.", "The rest of the states lies in shells that aren't named, such as most elements' outer s, or in no orbital, as between the atoms. Most metals' empty p shells aren't projected on, so their neighbours' counts and shares take in part of that weight.", "The empty d shell of Sr is projected on for the shares, and not for the counts.", "The d shell of Sr is wide enough to take in part of the neighbours' states, so its weight at the Fermi level can be too high.", "These states are calculated without spin–orbit coupling, which would split Ir 5d and Sn 5p."], "structure": {"cell": {"a": 4.587, "c": 10.653}, "sites": [["Sr", "2g", 0, 0.5, 0.2452], ["Ir", "1a", 0, 0, 0], ["Ir", "2g", 0, 0.5, 0.6292], ["Cu", "1b", 0.5, 0.5, 0], ["Sn", "1c", 0.5, 0.5, 0.5], ["Sn", "1d", 0, 0, 0.5], ["Sn", "2g", 0, 0.5, 0.8763]], "relaxed_in": "r²SCAN", "starting_structure": "a calculated one from the Alexandria database"}, "values": {"filled_shells": {"Ir 5d": {"electrons_per_atom": 8.3, "centre_eV": -2.43, "lower_mark_eV": -4.2, "upper_mark_eV": -1.0}, "Cu 3d": {"electrons_per_atom": 9.8, "centre_eV": -3.21, "lower_mark_eV": -3.9, "upper_mark_eV": -2.5}, "Sn 5s": {"electrons_per_atom": 1.5, "centre_eV": -7.89, "lower_mark_eV": -9.6, "upper_mark_eV": -3.1}, "Sn 5p": {"electrons_per_atom": 2.9, "centre_eV": -3.28, "lower_mark_eV": -5.9, "upper_mark_eV": -0.6}}, "states_at_the_fermi_level_per_eV_per_atom": 0.6, "mean_states_per_eV_per_atom_in_ranges_from_the_fermi_level": {"−1.5 to 0 eV": 0.54, "−0.3 to 0 eV": 0.57, "0 to 0.3 eV": 0.59, "0 to 1.5 eV": 0.44}, "shares_at_the_fermi_level_percent": {"Ir 5d": 38, "Sn 5p": 32, "Sr 4d": 17, "Sn 5s": 3, "Cu 3d": 2, "the rest": 9}, "states_at_the_fermi_level_per_eV_per_atom_of_its_element": {"Sr 4d": 0.5, "Ir 5d": 0.75, "Cu 3d": 0.12, "Sn 5s": 0.052, "Sn 5p": 0.47}}, "ground_state": {"method": "r²SCAN", "program": "our DFT code", "energy_above_hull_meV_per_atom": 45, "magnetic_order": "none"}, "notes_on_the_results": {"notes": ["Within 1.5 eV of the Fermi level the density of states, per eV and atom and averaged over about 0.1 eV, is highest (0.71) at the lower end of that range. Within 1.5 eV of the Fermi level it is lowest (0.32) at the upper end of that range."]}, "run_times": {"this_property": ["Our DFT code, r²SCAN single point with density of states, 2 runs (10 atoms, 256 k-points, 1,372-point k-mesh for the density of states): 40 to 41 s each on 16 vCPUs (AMD EPYC).", "Of these, the runs added for the analysis of the shells (methods run: r²SCAN) used 11 vCPU-minutes.", "Of these, the runs added for the analysis of the Fermi level (methods run: r²SCAN) used 11 vCPU-minutes.", "A calculation may also rest on runs that weren't added for it."]}}